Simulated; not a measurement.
{"formula": "Ca2Au6Sn3", "space_group": "P-62m", "property": "optical response and colour of a metal", "method": {"name": "r²SCAN", "program": "dft", "known_error": "In our tests on 21 metals, its reflectance near 633 nm missed the measured one by 4 percentage points in the median, but by 19 to 28 in copper, TiN and AuAl₂, and in an earlier test by 38 in VN."}, "notes": ["The spectrum is that of independent particles, without local fields or spin–orbit coupling. The free electrons' damping isn't calculated, but taken as 0.1 eV. The transitions between bands are smeared by 0.1 eV, and their lifetimes, which would smooth peaks and dips, are left out.", "A reflectance is a flat surface's at normal incidence, and the colour is that of its mirror reflection in daylight. They and ε are means over polarisations. The film is free-standing and has that mean ε, and the sunlight is AM1.5G. The sphere is far smaller than the wavelength, and a value for a range is a mean over photon energy.", "r²SCAN puts the filled d bands of Au too high, so any transitions from them begin too low, in a true metal by some tenths of an eV.", "The lowest plasmon is taken as the first energy at which ε₁ rises through zero with an ε₂ under 2, or under 5 if that zero is sharp. The strongest peak of energy loss can lie far higher. Over 8 eV ε₁ often grazes zero, so the plasmon can be many eV wide, and another zero could have counted. Its energy hasn't been tested against measurement."], "values": {"unscreened_plasma_energy_of_free_electrons_eV": 3.78, "least_unscreened_plasma_energy_over_polarisations_eV": 3.02, "polarisation_of_plasmon_and_onset": "along c", "lowest_plasmon_eV": 10.51, "interband_onset_eV": null, "reflectance_percent": {"450 nm": 48, "550 nm": 64, "633 nm": 62, "650 nm": 63}, "permittivity_at_633_nm": {"ε1": -9.7, "ε2": 18}, "interband_ε2": {"0.5 eV": 59, "0.75 eV": 52, "1 eV": 50, "1.25 eV": 32, "1.5 eV": 30, "2 eV": 17, "3 eV": 10, "5 eV": 5.2}, "plasmonic_quality_−ε1/ε2_at_633_nm": 0.55, "colour_CIELAB": {"L*": 83, "a*": -6, "b*": 12, "C*": 13}, "sunlight_absorbed_by_an_opaque_piece_percent": 35, "daylight_through_a_10_nm_film_percent": 30, "width_of_hyperbolic_range_eV": 0.0, "absorption_of_a_small_sphere_in_water_um2_per_um3": {"400 to 700 nm": 23, "700 to 1350 nm": 4.3}, "mean_interband_ε2_from_800_to_2500_nm": 44}, "structure": {"cell": {"a": 8.019, "c": 4.625}, "sites": [["Ca", "2c", "1/3", "2/3", 0], ["Au", "3f", 0.2026, 0, 0], ["Au", "3g", 0.6976, 0, 0.5], ["Sn", "3g", 0.3699, 0, 0.5]], "relaxed_in": "r²SCAN", "starting_structure": "a guess, made by putting other elements into a known structure and scaling its cell"}, "ground_state": {"method": "r²SCAN", "program": "dft", "energy_above_hull_meV_per_atom": 85, "magnetic_order": "none"}, "notes_on_the_results": {"notes": ["The free electrons' plasma energy is 3.78 eV (3.0 across c and 5.0 along c). The plasmon is given for light polarised along c, where the crystal conducts best. That polarisation's ε₁ first rises through zero at 2.61 eV, but with an ε₂ of 7.3 that is too damped to count as a plasmon. The lowest zero that is sharp, or has little loss, is the plasmon at 10.51 eV.", "Up to 8 eV, the mean ε₂ of the transitions between bands has a local peak of 11 at 3.1 eV. For light polarised along c, the ε₂ of the transitions between bands is already over 1 at 0.3 eV, the lowest energy that is looked at, so no onset is given. A clear window, in which it stays under 1 just above the plasmon, is looked for only where the plasmon lies under 5 eV.", "At 633 nm, by axis, ε is −13 + 23i across c and −2.9 + 7.8i along c. Depending on the polarisation, it reflects 68% across c and 48% along c, a contrast of 20 points.", "The absorption of a small sphere of it in water has no strong, clear peak between 0.5 and 5 eV, but rises to 97 μm² per μm³ by 5 eV. The sphere's plasmon needs ε₁ near −3.5 and a small ε₂.", "From 2.62 eV to 3.07 eV, ε₁ is negative for one polarisation and positive for another, and that is the widest of several such stretches. But to count as hyperbolic it has to be larger in size than ε₂ in both, and no such range is 0.05 eV wide. Within that stretch it comes nearest at 2.88 eV, where ε is −4.1 + 7.8i across c and 4.9 + 9.9i along c."]}, "run_times": {"this_property": ["r²SCAN single point with independent-particle optics (11 atoms, 360 k-points, 173 bands, k·p interpolation between the k-points): 3.9 min on 4 vCPUs (Intel Xeon)."]}}